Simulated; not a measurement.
{"material": "amorphous Hf₀.₈Mg₀.₂O₁.₁N₀.₄₇ on 4H-SiC", "family": "amorphous insulators on GaN and silicon carbide", "design": {"channel": "4H-SiC", "host": "Hf", "guest": "Mg", "share": 0.2, "nitrogen": 0.3}, "what": "one cell of amorphous Hf₀.₈Mg₀.₂O₁.₁N₀.₄₇", "formula": "Hf32Mg8N18O45", "method": "Quenched from the melt with the learned potential PET-MAD, which also gave the vibrations, and relaxed with its cell in r²SCAN (our DFT code). The gap with vibrations is from one snapshot, so its difference from the gap at rest is noisy. A gap is at Γ. It passes over one filled level for every 20 anions, and up to as many empty ones that are spread over fewer than ten atoms. The optical permittivity is from r²SCAN in VASP.", "check_against_measurements": {"summary": "Barriers for holes were compared with 18 photoemission values from three groups, mostly of simple oxides on GaN. A change of insulator within one group's values was 0.63 eV off, against 1.03 eV for predicting no change, but among the metal oxides alone it was hardly better than predicting no change. Barriers for electrons failed the same check (1.6 eV off, no better than no change), and oxynitrides, the interface's own dipole and the other properties are unchecked.", "properties": {"barrier for holes": {"bar": "missed, with an error in a change of 0.63 eV, where 0.5 was allowed and predicting no change gives 1.03", "least_change_taken_as_resolved": "0.65 eV"}}, "failed": {"barrier for electrons": "an error in a change of 1.63 eV, against a bar of 0.50 and 1.60 for predicting no change"}}, "known_limit": "Against 12 measured cases on GaN and SiC, ten of this method's conduction edges were within about 0.8 eV, as often high as low. MgO's was about 3 eV too low, and that of an oxide of Al and Ti 1.5 eV too high. So a change in the barrier for electrons between insulators was no better than predicting none.", "caveats": ["By our own rule, a cell is partly crystallised if its cations' strongest Bragg peak is over half a perfect crystal's. Glassy ones have 0.15 to 0.4 of it, and some lie between.", "The hybrid's gaps of these glasses can miss those of real films by about 2 eV either way. Silica's is 9.9 eV against a measured 8.9 (Afanas'ev and Stesmans, 2000), and MgO's barriers on GaN are 2.3 eV for holes and 0.1 for electrons, against a measured 1.2 and 2.8 (Supardan and colleagues, 2019)."], "quench_ps": 14.1, "partly_crystallised": false, "density_g_cm3": 8.779, "optical_permittivity_zz": 4.805, "gap_ev": {"r2scan": 3.489, "hse06": 4.339, "dielectric_dependent_pbe0": 4.75, "dielectric_dependent_pbe0_with_vibrations": 4.473}, "cations": {"Hf": {"anions_around": 6.094, "median_bond_angstrom": 2.132}, "Mg": {"anions_around": 5.0, "median_bond_angstrom": 2.077}}, "largest_force_left_ev_angstrom": 0.028, "structure_from_learned_potential": {"lattice_angstrom": [[10.939, 0.0, 0.0], [0.0, 10.939, 0.0], [0.0, 0.0, 10.939]], "sites_fractional": [["O", 0.2644, 0.8371, 0.3493], ["Hf", 0.0176, 0.4908, 0.2789], ["Hf", 0.8686, 0.9338, 0.7746], ["Hf", 0.8109, 0.82, 0.3193], ["O", 0.5402, 0.0417, 0.9074], ["O", 0.5748, 0.2899, 0.7702], ["O", 0.1434, 0.3305, 0.3116], ["Hf", 0.1814, 0.2767, 0.5078], ["Hf", 0.4831, 0.8797, 0.8042], ["Mg", 0.862, 0.4327, 0.4822], ["O", 0.7425, 0.7733, 0.4956], ["N", 0.6798, 0.2533, 0.3544], ["Hf", 0.2029, 0.3036, 0.936], ["Hf", 0.4488, 0.1273, 0.0493], ["O", 0.7734, 0.5513, 0.5848], ["O", 0.099, 0.414, 0.8092], ["O", 0.8248, 0.6025, 0.9928], ["O", 0.6847, 0.6794, 0.2769], ["Hf", 0.6887, 0.4166, 0.709], ["O", 0.0396, 0.6318, 0.9308], ["Hf", 0.7116, 0.6824, 0.8671], ["Hf", 0.1215, 0.7482, 0.2747], ["O", 0.2491, 0.676, 0.5811], ["O", 0.7406, 0.9809, 0.3881], ["N", 0.3827, 0.5275, 0.0701], ["Mg", 0.4175, 0.3617, 0.6815], ["O", 0.3555, 0.369, 0.8552], ["Mg", 0.6108, 0.6266, 0.5332], ["O", 0.7667, 0.1313, 0.1462], ["Hf", 0.0721, 0.9712, 0.4854], ["N", 0.9903, 0.8296, 0.3895], ["O", 0.5525, 0.4376, 0.5673], ["Hf", 0.7875, 0.1564, 0.4824], ["N", 0.2374, 0.9297, 0.596], ["O", 0.8137, 0.0584, 0.921], ["N", 0.5144, 0.7811, 0.6443], ["N", 0.4876, 0.9205, 0.4206], ["Hf", 0.221, 0.6207, 0.9965], ["O", 0.2647, 0.1225, 0.9117], ["O", 0.4414, 0.7411, 0.1684], ["N", 0.377, 0.2293, 0.5538], ["Mg", 0.7862, 0.5747, 0.173], ["Hf", 0.2776, 0.0612, 0.733], ["O", 0.0414, 0.8922, 0.8781], ["Mg", 0.3133, 0.5427, 0.4486], ["O", 0.683, 0.947, 0.733], ["Hf", 0.5086, 0.3092, 0.426], ["O", 0.9784, 0.5679, 0.44], ["O", 0.2522, 0.6476, 0.8235], ["Hf", 0.515, 0.5927, 0.2356], ["O", 0.4491, 0.152, 0.3277], ["N", 0.9607, 0.6528, 0.197], ["Hf", 0.3715, 0.0681, 0.4715], ["N", 0.1306, 0.4494, 0.0598], ["O", 0.1423, 0.1799, 0.6707], ["N", 0.1527, 0.786, 0.0888], ["O", 0.6345, 0.4871, 0.1331], ["N", 0.064, 0.0729, 0.1082], ["N", 0.2967, 0.2547, 0.1071], ["Hf", 0.967, 0.2668, 0.7128], ["N", 0.2006, 0.0992, 0.4036], ["N", 0.5496, 0.9932, 0.1458], ["O", 0.4493, 0.0302, 0.6857], ["O", 0.3017, 0.0086, 0.1407], ["O", 0.0227, 0.2312, 0.9018], ["Hf", 0.9153, 0.1567, 0.0354], ["Hf", 0.5071, 0.4242, 0.9626], ["Hf", 0.4189, 0.897, 0.2404], ["Hf", 0.1643, 0.7911, 0.7231], ["N", 0.6115, 0.5289, 0.8412], ["O", 0.1957, 0.5778, 0.2994], ["Hf", 0.1781, 0.9538, 0.9957], ["Mg", 0.1737, 0.5309, 0.6935], ["O", 0.4605, 0.6521, 0.4194], ["Hf", 0.6307, 0.9133, 0.5495], ["O", 0.9594, 0.1063, 0.4532], ["Hf", 0.691, 0.9552, 0.0246], ["O", 0.8864, 0.1024, 0.6929], ["O", 0.8704, 0.3412, 0.0642], ["Hf", 0.9653, 0.4601, 0.9417], ["Mg", 0.6047, 0.1187, 0.7461], ["O", 0.6356, 0.102, 0.5635], ["Hf", 0.375, 0.7897, 0.5163], ["N", 0.425, 0.4353, 0.3199], ["O", 0.8164, 0.8342, 0.9324], ["O", 0.5887, 0.8033, 0.9381], ["O", 0.8173, 0.8774, 0.1474], ["O", 0.0203, 0.3511, 0.5554], ["O", 0.8549, 0.3954, 0.8033], ["Hf", 0.1896, 0.1482, 0.2214], ["O", 0.0421, 0.6506, 0.685], ["O", 0.8455, 0.4293, 0.287], ["O", 0.9931, 0.8768, 0.6365], ["Hf", 0.9542, 0.7551, 0.0328], ["Hf", 0.2862, 0.4187, 0.1902], ["Hf", 0.9099, 0.6925, 0.5724], ["N", 0.2947, 0.8964, 0.8428], ["N", 0.5634, 0.2702, 0.0585], ["O", 0.7992, 0.3026, 0.5927], ["Mg", 0.6223, 0.0805, 0.2875], ["O", 0.2632, 0.4302, 0.5772], ["O", 0.8132, 0.7428, 0.728], ["Hf", 0.7125, 0.3118, 0.1741]]}, "structure_after_r2scan": {"lattice_angstrom": [[10.707, 0.16, -0.109], [0.16, 11.255, -0.031], [-0.109, -0.031, 10.8]], "sites_fractional": [["O", 0.2397, 0.8498, 0.361], ["Hf", 0.0141, 0.4882, 0.2774], ["Hf", 0.8704, 0.9327, 0.7689], ["Hf", 0.8068, 0.8147, 0.3119], ["O", 0.5475, 0.0467, 0.909], ["O", 0.5758, 0.296, 0.7723], ["O", 0.1444, 0.3288, 0.3142], ["Hf", 0.1868, 0.2793, 0.5086], ["Hf", 0.4858, 0.889, 0.8052], ["Mg", 0.8562, 0.4268, 0.4808], ["O", 0.7342, 0.7615, 0.4823], ["N", 0.6979, 0.2529, 0.3552], ["Hf", 0.2039, 0.2995, 0.9351], ["Hf", 0.4474, 0.1286, 0.0526], ["O", 0.7753, 0.5496, 0.5898], ["O", 0.0918, 0.4124, 0.8114], ["O", 0.8204, 0.6085, 0.984], ["O", 0.6714, 0.69, 0.2521], ["Hf", 0.6886, 0.4201, 0.7118], ["O", 0.0428, 0.6316, 0.9329], ["Hf", 0.7039, 0.6881, 0.8543], ["Hf", 0.1187, 0.7367, 0.2794], ["O", 0.254, 0.6748, 0.5868], ["O", 0.7426, 0.9735, 0.3878], ["N", 0.3848, 0.522, 0.0753], ["Mg", 0.4155, 0.3669, 0.6821], ["O", 0.3517, 0.3734, 0.8576], ["Mg", 0.607, 0.6288, 0.5376], ["O", 0.7661, 0.1318, 0.1382], ["Hf", 0.085, 0.954, 0.4741], ["N", 0.9837, 0.8109, 0.3954], ["O", 0.5513, 0.4472, 0.5668], ["Hf", 0.7959, 0.1474, 0.4909], ["N", 0.2318, 0.9193, 0.6092], ["O", 0.8225, 0.0554, 0.9149], ["N", 0.5172, 0.7852, 0.6488], ["N", 0.482, 0.9164, 0.4241], ["Hf", 0.2259, 0.6232, 0.0061], ["O", 0.282, 0.1252, 0.9148], ["O", 0.4078, 0.7394, 0.1683], ["N", 0.3891, 0.2483, 0.5432], ["Mg", 0.7781, 0.5774, 0.1631], ["Hf", 0.2655, 0.0554, 0.7382], ["O", 0.0407, 0.8895, 0.8774], ["Mg", 0.3192, 0.5431, 0.458], ["O", 0.6789, 0.9538, 0.7294], ["Hf", 0.5212, 0.3178, 0.4261], ["O", 0.9794, 0.5582, 0.4425], ["O", 0.2579, 0.6472, 0.833], ["Hf", 0.5046, 0.5952, 0.2286], ["O", 0.4661, 0.1563, 0.3232], ["N", 0.9552, 0.6501, 0.1958], ["Hf", 0.3971, 0.0842, 0.4732], ["N", 0.1307, 0.4494, 0.0633], ["O", 0.1516, 0.1909, 0.6762], ["N", 0.1443, 0.7878, 0.0944], ["O", 0.6315, 0.4833, 0.1266], ["N", 0.0636, 0.0732, 0.1125], ["N", 0.2915, 0.2506, 0.1122], ["Hf", 0.9648, 0.2657, 0.713], ["N", 0.2144, 0.102, 0.4147], ["N", 0.5532, 0.9854, 0.1474], ["O", 0.4378, 0.0432, 0.6869], ["O", 0.3015, 0.009, 0.1488], ["O", 0.0317, 0.2166, 0.8948], ["Hf", 0.9179, 0.1592, 0.0297], ["Hf", 0.5119, 0.4235, 0.963], ["Hf", 0.4222, 0.8959, 0.2397], ["Hf", 0.1634, 0.7878, 0.7302], ["N", 0.6095, 0.5337, 0.8404], ["O", 0.1968, 0.5718, 0.3014], ["Hf", 0.1755, 0.948, 0.0054], ["Mg", 0.1742, 0.5317, 0.7051], ["O", 0.4556, 0.6575, 0.4171], ["Hf", 0.6348, 0.9075, 0.5442], ["O", 0.9634, 0.0855, 0.4415], ["Hf", 0.6974, 0.9599, 0.0206], ["O", 0.886, 0.1017, 0.6824], ["O", 0.8782, 0.3391, 0.0664], ["Hf", 0.9658, 0.4687, 0.9443], ["Mg", 0.6012, 0.125, 0.7421], ["O", 0.6273, 0.0969, 0.5525], ["Hf", 0.3679, 0.7938, 0.5197], ["N", 0.433, 0.4403, 0.3211], ["O", 0.8123, 0.8349, 0.9238], ["O", 0.5852, 0.8061, 0.9384], ["O", 0.8287, 0.8801, 0.1433], ["O", 0.0125, 0.3388, 0.5494], ["O", 0.8533, 0.3875, 0.8115], ["Hf", 0.1887, 0.1481, 0.2287], ["O", 0.0416, 0.652, 0.6887], ["O", 0.8367, 0.4396, 0.2838], ["O", 0.9921, 0.8743, 0.6303], ["Hf", 0.9502, 0.7553, 0.0321], ["Hf", 0.288, 0.4125, 0.1932], ["Hf", 0.9114, 0.6904, 0.5655], ["N", 0.2944, 0.8986, 0.8539], ["N", 0.5599, 0.2692, 0.0607], ["O", 0.7919, 0.2988, 0.5967], ["Mg", 0.6395, 0.086, 0.2775], ["O", 0.2566, 0.4339, 0.5819], ["O", 0.8078, 0.7507, 0.7168], ["Hf", 0.7171, 0.3145, 0.174]]}, "run_times": ["r²SCAN and HSE06 on the channel's crystal in our DFT code (8 atoms): 8 s on 16 vCPUs (Intel Xeon).", "melt, quench and vibrations of the glass with PET-MAD, 6 runs (103 atoms): 2,665 to 5,043 s each on 4 vCPUs (AMD EPYC).", "r²SCAN relaxation of the glass in our DFT code, 6 runs (103 atoms): 160 to 564 s each on 16 vCPUs (AMD EPYC, Intel Xeon).", "levels of the glass in our DFT code, once with HSE06 and twice with dielectric-dependent PBE0, 6 runs (103 atoms): 505 to 885 s each on 16 vCPUs (AMD EPYC, Intel Xeon).", "melt and quench of the insulator on the channel with PET-MAD, 10 runs (281 atoms): 1,084 to 1,860 s each on 16 vCPUs (AMD EPYC).", "r²SCAN relaxation of the stack in our DFT code, 10 runs (377 atoms): 238 to 1,096 s each on 16 vCPUs (Intel Xeon)."]}